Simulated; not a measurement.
{"formula": "Ca2CuSi2", "space_group": "C2/m", "property": "optical response and colour of a metal", "method": {"name": "r²SCAN", "program": "dft", "known_error": "In our tests on 21 metals, its reflectance near 633 nm missed the measured one by 4 percentage points in the median, but by 19 to 28 in copper, TiN and AuAl₂, and in an earlier test by 38 in VN."}, "notes": ["The spectrum is that of independent particles, without local fields or spin–orbit coupling. The free electrons' damping isn't calculated, but taken as 0.1 eV. The transitions between bands are smeared by 0.1 eV, and their lifetimes, which would smooth peaks and dips, are left out.", "A reflectance is a flat surface's at normal incidence, and the colour is that of its mirror reflection in daylight. They and ε are means over polarisations. The film is free-standing and has that mean ε, and the sunlight is AM1.5G. The sphere is far smaller than the wavelength, and a value for a range is a mean over photon energy.", "r²SCAN puts the filled d bands of Cu too high, so any transitions from them begin too low, in a true metal by some tenths of an eV.", "The lowest plasmon is taken as the first energy at which ε₁ rises through zero with an ε₂ under 2, or under 5 if that zero is sharp. The strongest peak of energy loss can lie far higher. Over 8 eV ε₁ often grazes zero, so the plasmon can be many eV wide, and another zero could have counted. Its energy hasn't been tested against measurement."], "structure": {"cell": {"a": 10.398, "b": 4.311, "c": 10.436, "beta": 119.3}, "sites": [["Ca", "4i", 0.0165, 0, 0.3302], ["Ca", "4i", 0.1934, 0, 0.1087], ["Cu", "4i", 0.2692, 0, 0.6457], ["Si", "4i", 0.3644, 0, 0.4418], ["Si", "4i", 0.4938, 0, 0.1129]], "relaxed_in": "r²SCAN", "starting_structure": "a calculated one from the Open Quantum Materials Database"}, "values": {"unscreened_plasma_energy_of_free_electrons_eV": 3.23, "least_unscreened_plasma_energy_over_polarisations_eV": 2.27, "polarisation_of_plasmon_and_onset": "in the direction in which the crystal conducts best", "lowest_plasmon_eV": 14.07, "interband_onset_eV": null, "reflectance_percent": {"450 nm": 46, "550 nm": 43, "633 nm": 41, "650 nm": 40}, "permittivity_at_633_nm": {"ε1": 9.7, "ε2": 13}, "interband_ε2": {"0.5 eV": 13, "0.75 eV": 8.6, "1 eV": 7.4, "1.25 eV": 10, "1.5 eV": 13, "2 eV": 13, "3 eV": 15, "5 eV": 6.4}, "colour_CIELAB": {"L*": 72, "a*": 0, "b*": -3, "C*": 3}, "sunlight_absorbed_by_an_opaque_piece_percent": 56, "daylight_through_a_10_nm_film_percent": 29, "width_of_hyperbolic_range_eV": 0.12, "absorption_of_a_small_sphere_in_water_um2_per_um3": {"400 to 700 nm": 12, "700 to 1350 nm": 7.2}, "mean_interband_ε2_from_800_to_2500_nm": 9.8}, "ground_state": {"method": "r²SCAN", "program": "dft", "energy_above_hull_meV_per_atom": 10, "magnetic_order": "none"}, "notes_on_the_results": {"notes": ["The free electrons' plasma energy is 3.23 eV (3.9 along b, 3.3 at 19° from a and 2.3 at 10° from c). The plasmon is given for light polarised in the direction in which the crystal conducts best. That polarisation's ε₁ first rises through zero at 1.16 eV, but with an ε₂ of 8.1 that is too damped to count as a plasmon. The lowest zero that is sharp, or has little loss, is the plasmon at 14.07 eV.", "Up to 8 eV, the mean ε₂ of the transitions between bands has a local peak of 16 at 2.4 eV. For light polarised in the direction in which the crystal conducts best, the ε₂ of the transitions between bands is already over 1 at 0.3 eV, the lowest energy that is looked at, so no onset is given. A clear window, in which it stays under 1 just above the plasmon, is looked for only where the plasmon lies under 5 eV.", "At 633 nm, by axis, ε is 5.5 + 13i nearly perpendicular to the bc plane, 10 + 8.1i along b and 14 + 17i at 8° from c. Depending on the polarisation, the reflectance runs from 34 to 46%, a contrast of 12 points.", "Between 0.5 and 5 eV, a small sphere of it in water absorbs with its most prominent peak at 0.96 eV, where its cross-section for each volume is 8.2 μm² per μm³ and ε is −4.5 + 7.9i for the polarisation that absorbs most. By 5 eV that cross-section has risen further, to 77. The sphere's plasmon needs ε₁ near −3.5 and a small ε₂.", "From 0.76 eV to 0.88 eV the crystal is hyperbolic: ε₁ is negative for one polarisation and positive for another, and in both larger in size than ε₂. The loss matters least at 0.83 eV, where ε is −11 + 8.6i along b and 12 + 8.6i at 4° from c. Its lower end is set by the positive ε₁, and just beyond it ε is 9.1 + 9.4i at 4° from c. Its upper end is set by the negative ε₁, and just beyond it ε is −7.6 + 8.0i along b."]}, "run_times": {"this_property": ["r²SCAN single point with independent-particle optics (10 atoms, 300 k-points, 79 empty bands, k·p interpolation between the k-points): 4.8 min on 16 vCPUs (AMD EPYC)."]}}